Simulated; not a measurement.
{"formula": "CaAuSi", "space_group": "Pnma", "property": "relaxed structure and formation energy", "method": {"name": "r²SCAN", "program": "our DFT code", "known_error": "On alloys and other crystals with few anions or none in our tests, it missed measured formation enthalpies by 0.05 eV per atom and volumes by 1.5% on average. Its competing phases and elements may have used any of our builds. Put on one zero, their energies agreed within 0.13 meV per atom in nine of ten, but about one magnetic run in fifty ended in another state."}, "notes": ["A learned potential took the relaxation's first steps, and DFT finished it. No distortion of lower symmetry was looked for, except any that an order of spins or orbitals brings, so the crystal may be unstable against one.", "The values with spin–orbit coupling rest on a further run, with no atom moved. All the others leave it out. In our tests on six compounds, our DFT code and VASP differed by 0.01 eV per atom on average in the coupling's effect on the formation energy.", "The hull is built from a list of measured and predicted phases of these elements, in the same method. Most of those were relaxed by a learned potential and then loosely by DFT, which in a few left the potential's cell as it was.", "In our tests the cohesive energies of 22 transition metals missed by 0.4 eV per atom on average, and a compound carries its elements' errors in proportion.", "The states at the Fermi level are averaged over about 0.1 eV.", "The formation energy is relative to fcc Ca, fcc Au and diamond Si."], "structure": {"cell": {"a": 7.236, "b": 4.387, "c": 7.586}, "sites": [["Ca", "4c", -0.0001, 0.25, 0.2014], ["Au", "4c", 0.1954, 0.25, 0.5833], ["Si", "4c", 0.3087, 0.25, 0.9103]], "relaxed_in": "r²SCAN", "before_relaxation": {"source": "a calculated one from the Open Quantum Materials Database", "space_group": "Pnma", "cell": {"a": 7.246, "b": 4.428, "c": 7.649}, "sites": [["Ca", "4c", 0.0008, 0.25, 0.2013], ["Au", "4c", 0.1953, 0.25, 0.5835], ["Si", "4c", 0.3082, 0.25, 0.9106]]}}, "values": {"formation_energy_eV_per_atom": -0.702, "energy_above_hull_meV_per_atom": 42, "cohesive_energy_eV_per_atom": 4.09, "band_gap_eV": 0.0, "states_at_fermi_level_per_eV_per_atom": 0.39, "unenhanced_sommerfeld_coefficient_mJ_per_K2_per_mol_of_atoms": 0.93, "density_g_per_cm3": 7.31, "volume_Å3_per_atom": 20.07, "magnetic_order": "none", "formation_energy_with_spin_orbit_eV_per_atom": -0.728, "band_gap_with_spin_orbit_eV": 0.0, "states_at_fermi_level_with_spin_orbit_per_eV_per_atom": 0.39, "dimensions_of_bonding": 3, "is_polar": false, "nearest_neighbours_Å": {"Au–Si": 2.56, "Ca–Si": 3.04}, "neighbours": {"Ca": "6 Si at 3.04 to 3.25 Å, 6 Au (3 at 3.08, 1 at 3.22 and 2 at 3.24 Å) and 4 Ca (2 at 3.69 and 2 at 3.76 Å)", "Au": "4 Si (2 at 2.56, 1 at 2.61 and 1 at 2.80 Å) and 6 Ca (3 at 3.08, 1 at 3.22 and 2 at 3.24 Å)", "Si": "4 Au (2 at 2.56, 1 at 2.61 and 1 at 2.80 Å) and 6 Ca at 3.04 to 3.25 Å"}, "shortest_distances_of_other_pairs_Å": {"Si–Si": 3.79, "Au–Au": 3.8}, "lowest_mixture_of_other_formulas": [{"formula": "Ca4Au5Si3", "space_group": "Cm", "share_of_atoms": 0.667, "formation_energy_eV_per_atom": -0.759, "structure_is_by_analogy": true}, {"formula": "Ca2AuSi3", "space_group": "Fmmm", "share_of_atoms": 0.333, "formation_energy_eV_per_atom": -0.688, "structure_is_by_analogy": true}], "energy_above_that_mixture_meV_per_atom": 33}, "notes_on_the_results": {"notes": ["The crystal lies 42 meV per atom above another structure of this formula, one from OQMD in space group Imm2. That structure has a formation energy of −0.744 eV per atom and 20.0 Å³ per atom, and is listed with 6 atoms in its primitive cell. On its own mesh of k-points, that structure's gap is zero in r²SCAN.", "No lower state came from starting with parallel spins."]}, "run_times": {"relaxation_and_ground_state": ["The learned potential PET-MAD, first guess at the structure, which DFT may not use (12 atoms): 11 s on 4 vCPUs (Intel Xeon).", "Our DFT code, r²SCAN single point, 4 runs (12 atoms): from 15 s (144 k-points, light settings) to 31 s (144 k-points, spin-polarised, light settings) on 4 vCPUs (Intel Xeon), summing to 86 s.", "Our DFT code, r²SCAN single point (12 atoms, 400 k-points): 12 s on 16 vCPUs (Intel Xeon).", "Our DFT code, r²SCAN relaxation (12 atoms, 160 k-points, 5 steps): 17 s on 16 vCPUs (Intel Xeon).", "Our DFT code, r²SCAN single point with band energies (12 atoms, 180 k-points, bands at 190 k-points): 14 s on 16 vCPUs (Intel Xeon).", "Our DFT code, r²SCAN single point with density of states (12 atoms, 108 k-points, 864-point k-mesh for the density of states): 22 s on 16 vCPUs (Intel Xeon).", "Our DFT code, r²SCAN+SOC single point with density of states (12 atoms, 108 k-points, 864-point k-mesh for the density of states): 57 s on 16 vCPUs (Intel Xeon).", "Together these used 39 vCPU-minutes."]}}